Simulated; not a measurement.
{"formula": "IrSi", "space_group": "Pnma", "property": "relaxed structure and ground state", "method": {"name": "r²SCAN", "program": "ABINIT 10.8.3", "in_general": "The crystal is relaxed with density functional theory in ABINIT, a plane-wave PAW code, using r²SCAN, a meta-GGA functional, with spin. DFT starts from a learned potential's guess (PET-MAD or PET-OMat) where that lies near the starting structure, and from the starting structure too where the guess goes far. A few collinear magnetic orders are tried wherever a moment survives, and the relaxation keeps the starting symmetry unless such an order lowers it. All this is at 0 K, for perfectly ordered crystals, without zero-point energy, spin–orbit coupling, a Hubbard U or long-range dispersion forces. ABINIT's PAW files are the JTH set, which was made with PBE."}, "structure": {"cell": {"a": 5.539, "b": 3.263, "c": 6.256}, "sites": [["Ir", "4c", 0.0009, 0.25, 0.2052], ["Si", "4c", 0.1809, 0.25, 0.5637]], "relaxed_in": "r²SCAN", "starting_structure": "a measured one from the Crystallography Open Database", "before_relaxation": {"space_group": "Pnma", "cell": {"a": 5.558, "b": 3.211, "c": 6.273}, "sites": [["Ir", "4c", 0.005, 0.25, 0.2], ["Si", "4c", 0.19, 0.25, 0.57]]}}, "values": {"volume_Å3_per_atom": 14.14, "density_g_per_cm3": 12.94, "formation_energy_eV_per_atom": -0.737, "band_gap_eV": 0.0, "magnetic_order": "none"}, "measured": ["Measured at an unlisted temperature: a = 5.558 Å, b = 3.211 Å and c = 6.273 Å (Korst et al., Journal of Physical Chemistry 61, 1541, 1957; COD 1527672). The relaxed volume is 1.0% larger. In the measured cell, the relaxed fractional coordinates put every atom within 0.07 Å of its measured place."], "notes_on_the_results": {"notes": ["Relaxed IrSi: space group Pnma, 8 atoms in the primitive cell, 14.14 Å³ per atom, 12.94 g/cm³", "Neighbours: Ir has 6 Si at 2.40 to 2.56 Å and 4 Ir (2 at 2.83 and 2 at 3.04 Å). Si has 6 Ir at 2.40 to 2.56 Å and 2 Si at 2.70 Å.", "Formation energy: −0.737 eV per atom, from fcc Ir (space group Fm-3m) and Si (space group Fd-3m).", "Magnetism: no moments. No lower state came from starting with parallel spins.", "Band gap (r²SCAN): none, so it is a metal. The density of states at the Fermi level, averaged over about 0.1 eV, is 0.36 per eV per atom."]}, "run_times": {"this_calculation": ["ABINIT, r²SCAN single point, 4 runs (8 atoms): from 84 s (224 k-points, light settings) to 3.8 min (224 k-points, spin-polarised, light settings) on 16 vCPUs, summing to 10 min.", "The learned potential PET-OMat, finite-difference Hessian to precondition DFT's relaxation (8 atoms): 14 s on 4 vCPUs (Intel Xeon).", "ABINIT, r²SCAN relaxation (8 atoms, 168 k-points, 6 steps): 8.4 min on 16 vCPUs (Intel Xeon).", "ABINIT, r²SCAN single point with band energies (8 atoms, 400 k-points, bands at 198 k-points): 3.9 min on 16 vCPUs (Intel Xeon).", "Together these used 6.0 vCPU-hours."]}}